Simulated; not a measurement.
{"formula": "AgCuS", "space_group": "Cmcm", "property": "point defect", "of": {"defect": "Gd on Ag's site"}, "method": {"name": "r²SCAN supercell at one k-point, searched from several starting structures in PBEsol, corrected for its size, and set against HSE06's band edges, with the 4f electrons of Gd held in the core, as many as Gd³⁺ has", "program": "VASP 6.6.1, with our DFT code for the band edges and the permittivity, and pydefect 0.10.1 for the correction", "known_error": "This sort of defect wasn't checked systematically, but donors' levels deeper than 0.1 eV were 0.4 eV from measured ones on average, and anion vacancies' 0.6 eV; any level at which the 4f shell of Gd gains or loses an electron is missing, and so is any charge that needs one; formation energies were 0.5 eV off for Schottky and Frenkel pairs, nearly all in halides, and a like calculation of neutral oxygen vacancies was 0.8 eV off."}, "notes": ["Charges from +2 to −2 were calculated, in a supercell of 48 atoms whose images lie 10.4 Å apart. There, at one mean-value k-point, away from Γ, VASP relaxed 20 defect structures with PBEsol, and then, with r²SCAN, the best at each charge that the defect held. A relaxation stops, often at its first step in the second functional, once it is predicted to gain under 4 meV more in the first or 8 meV in the second, and that gain is counted. One that runs out of steps may have up to 50 meV left. The size correction (after Kumagai and Oba) uses a static permittivity of 11.0 to 13.0 by axis, from our DFT code's perturbation theory with r²SCAN. That functional gives this crystal a direct gap of only 0.43 eV, so the permittivity is a rough one, from a coarse k-mesh that avoids the points of high symmetry.", "Only the nearest neighbours are listed, so longer bonds may be left out.", "The remaining notes are on the crystal's structure and ground state.", "r²SCAN puts Cu's and Ag's filled d levels too high, so such a compound's gap is typically 0.6 to 1.1 eV too narrow, and can close."], "caution": "Some of these results are doubtful; see the notes after them.", "structure": {"cell": {"a": 3.93, "b": 6.767, "c": 8.273}, "sites": [["Ag", "4a", 0, 0, 0], ["Cu", "4c", 0, 0.4708, 0.25], ["S", "4c", 0, 0.8072, 0.25]], "relaxed_in": "r²SCAN", "starting_structure": "a measured one from the Crystallography Open Database"}, "values": {"stable_charges": null, "transition_levels": null, "formation_energy_with_fermi_level_at_valence_band_top_eV": null, "formation_energy_with_fermi_level_in_mid_gap_eV": null}, "ground_state": {"method": "r²SCAN", "program": "our DFT code", "energy_above_hull_meV_per_atom": 17, "magnetic_order": "none"}, "notes_on_the_results": {"notes": ["The band edges are HSE06's, by our DFT code, 1.0 eV apart. Aligned by the mean electrostatic potential, HSE06's valence-band top lies 0.65 eV below r²SCAN's, and its conduction-band bottom 0.04 eV below r²SCAN's, whose gap is 0.42 eV with the supercell's settings. Unless it is said below, a deep level stays put while those edges move, so its depth changes by that edge's shift.", "The defect's levels aren't settled, since at a charge of 0 and −2 the whole cell rearranged. Started from the same rearrangement, the perfect supercell gains nothing that matters in PBEsol, so the rearrangement is the defect's own, and reaches too far for this cell.", "The study goes on without counting those runs of the defect, so none of the numbers below is settled. As the Fermi level rises through the gap, the defect's charge goes from +2 to +1, then 0. (+2/+1) lies 0.54 eV above the valence-band top and 0.48 eV below the conduction-band bottom. (+1/0) lies 0.75 eV above the valence-band top and 0.28 eV below the conduction-band bottom. At a charge of +1 the electron has a wide orbital made of the band's own states, so that electron's energy is counted from the conduction-band bottom, and moves with it from r²SCAN to HSE06.", "At a charge of +2, it has 4 S at 2.63 to 2.75 Å and 3 Cu at 2.95 to 3.01 Å, where Ag had 2 S at 2.45 Å and 4 Cu at 2.86 Å (of which 2 Cu are now 3.27 to 3.32 Å away), and lies 1.0 Å off the site. At a charge of +1, with one unpaired electron, it has 4 S at 2.64 to 2.81 Å and 4 Cu at 2.93 to 3.14 Å, where Ag had 2 S at 2.45 Å and 4 Cu at 2.86 Å (of which 1 Cu is now 3.27 Å away), and lies 0.8 Å off the site. At a charge of 0, it has 4 S at 2.71 to 2.87 Å, 5 Cu at 2.98 to 3.25 Å and 1 Ag at 3.22 Å, where Ag had 2 S at 2.45 Å and 4 Cu at 2.86 Å, and lies 0.8 Å off the site, and 3 Ag atoms have moved 0.6 to 0.8 Å off their sites.", "Formation energy, not settled: 3.27 eV with the Fermi level in mid-gap (2.25 eV at the valence-band top and 3.54 eV at the conduction-band bottom), under the conditions of growth that favour the defect most, with chemical potentials, counted from the elements at 0 K, of −5.35 eV for Gd and 0.00 eV for Ag, in equilibrium with elemental Ag, solid Cu₃S₂ (structure by analogy), solid CuS from our own calculations and solid GdCuS₂ from the Materials Project. These energies put the crystal 17 meV per atom above its competing phases of other formulas, which is within the functional's error, so it is taken as level with them, which narrows the chemical potentials' range or fixes them.", "At a charge of +1 the defect can capture a hole from the valence-band top, which frees 0.54 eV. Its luminescence isn't settled, since its levels aren't, so these numbers are only for information. The atoms then move, by 4.9 amu^½ Å in mass-weighted distance, and give 0.21 eV to phonons, so the emission peaks at 0.33 eV. Of that relaxation, 0.06 eV is the correction for the cell's size, mostly for the ions' polarisation beyond it. The motion and its forces are only those within the cell. By the forces that set off that motion, the phonons' mean energy is 15 meV, and so the Huang–Rhys factor is 14. That makes the band 0.13 eV wide at half its height in the cold, and 0.25 eV at 300 K. The two states' parabolas cross 0.13 eV up, which is the classical barrier to capture without light. Any error in HSE06's gap passes into these energies.", "At a charge of +1, 0, −1 and −2 at least one starting structure didn't settle, or rearranged the whole cell, and is left out. The 4f electrons of Gd are held in the core, so any band edge, level or trapping that they would bring is left out.", "These further numbers aren't settled. States at a charge of 0 and −2 aren't counted, since the whole cell rearranged. If they are counted, then by r²SCAN's own states, at +2, +1, 0, −1 and −2, (+2/0) lies 0.41 eV above the valence-band top, and (0/−2) lies 0.18 eV below the conduction-band bottom. The formation energy in mid-gap is then 3.07 eV, under the conditions of growth that favour the defect most.", "Another form of this crystal is 1 meV per atom lower, so this one may be unstable to a distortion that this supercell can't hold.", "The remaining notes are on the crystal's structure and ground state.", "The crystal's relaxation began in space group Cmc2_1 with 6 atoms in the primitive cell, and ended within 0.03 Å of the higher symmetry of space group Cmcm."]}, "run_times": {"this_property": ["Our DFT code, r²SCAN single point, 2 runs (6 atoms): 13 s (108 k-points) and 27 s (384 k-points) on 4 vCPUs (Intel Xeon).", "Our DFT code, HSE06 single point with band energies (6 atoms, 144 k-points, bands at 4 k-points): 51 s on 16 vCPUs (Intel Xeon).", "Our DFT code, r²SCAN single point with band energies (6 atoms, 180 k-points, bands at 4 k-points): 16 s on 4 vCPUs (Intel Xeon).", "Our DFT code, r²SCAN DFPT permittivity and Born charges with their ground state (6 atoms, 108 k-points): 10 min on 4 vCPUs (Intel Xeon).", "Our DFT code, r²SCAN DFPT Γ-point phonons with their ground state (6 atoms, 108 k-points): 4.6 min on 16 vCPUs (Intel Xeon).", "pydefect, finite-size charge corrections, 25 runs: 2 to 3 s each on 4 vCPUs (AMD EPYC), summing to 53 s.", "Its runs, timed or not, include those on the perfect crystal, and any on an element, but not those behind its hull of competing phases."]}}